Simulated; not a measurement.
{"subject": "Diffusion of C along the Σ19 (116)[1-10] symmetric tilt boundary of W (bcc)", "series": ["Solutes and the host's own atoms diffusing along the Σ19 (116)[1-10] symmetric tilt boundary of W (bcc), in which the moving element changes", "Diffusion of C along grain boundaries of W (bcc), in which the boundary changes", "Diffusion of C along the Σ19 (116)[1-10] symmetric tilt boundary of metals, in which the host changes"], "method": "Plane-wave PAW r²SCAN, at a cutoff of 390 eV, with no spin–orbit coupling, zero-point energy, tunnelling or entropy. The periodic cell has 100 sites and one defect, 8.2 Å from its images. Its size is fixed, as are the atoms at its second boundary, 13.2 Å away. The perfect crystal's cell has 128 sites, and meshes that are about as dense. A learned potential proposed the defect's forms and the hops between them, some of several atoms at once, within about 4.5 Å of the boundary. An optimiser of ours then relaxed on r²SCAN's forces the forms that might be lowest, and the forms and saddles of the lowest routes, aiming at 0.03 eV/Å, on 6 k-points and with a Gaussian smearing of 0.25 eV. Those runs had no spin. Hops in which atoms pass from site to site in a ring round the cell were left out. Each relaxed hop was traced from end to end, in steps that move no atom by more than about 1 Å, so a short one may have no points but its ends and its top. No frequencies were calculated. Each energy is a single point on 33 k-points, with a search for lower electronic states, extrapolated from a smearing of 0.15 eV. There the program solves a few k-points and interpolates to the rest, and the search's trials take a coarser mesh. The other methods are such single points on r²SCAN's deciding structures, on 33 k-points, scaled to their own volume of W: PBEsol (390 eV, lengths × 0.9952) and RPBE (390 eV, lengths × 1.0091). Lengths, charges and moments are r²SCAN's. A route is a chain of hops that carries C on without end, at least partly along the named direction, and its migration barrier is its highest point over that defect's lowest form. Each activation energy counts from the lowest state in its own cell, so where the boundary binds the mover it can have a higher one than the crystal and still carry more. An activation energy adds the cost of forming that defect from the lowest state of C in the same cell, with the host's atoms taken from or given to the perfect crystal. C was made to travel only as an interstitial.", "known_errors": "In random cases without a gap, a second search, twice as hard and on another potential, changed the easiest direction's value by 0.03 eV on average (2% of the mean value), and by over 0.1 eV in 4 of 32, and the other direction's by 0.02 eV on average (1% of the mean value), and by over 0.1 eV in 3 of 32. In tests, mostly of metals' grain boundaries, a new search in a cell of about twice the area changed the easiest direction's value by 0.15 eV on average (8% of the mean value), and by over 0.1 eV in 7 of 12, and the other direction's by 0.13 eV on average (6% of the mean value), and by over 0.1 eV in 3 of 11. One ordered boundary or interface at 0 K isn't a real one, which is more disordered and has many routes.", "lab_check": "This sort missed its lab check, of activation energies in metals. Differences between guests in one metal were off by 0.41 eV, or 148% of their measured size. Differences between metals' self-diffusion were off by 0.50 eV, or 54% of their measured size. Most guests' measurements are of the triple product, which includes segregation, and were compared with the route's top over the guest in the perfect crystal. The median of three of our higher-energy boundaries stood for a polycrystal. Each was taken in its easiest direction, though a real polycrystal needs the harder ones too.", "clean_boundary": {"method": "r²SCAN", "crystal": "bcc", "sigma": 19, "disorientation_deg": 26.53, "energy_J_m2": 2.741, "excess_volume_A": 0.34, "work_of_separation_J_m2": 5.56, "roomiest_hole_radius_A": 2.26, "roomiest_hole_radius_in_the_bulk_A": 1.77, "repeat_in_coincidence_cells": 1, "found_by": "A search of 2,143 trials on interatomic potentials, ranked by the learned PET-MAD, varied the grains' slide, the boundary's number of atoms and its repeat, at the crystal's composition. r²SCAN relaxed the lowest candidates, and this is the lowest of those that ended soundly, or the simplest that ties with it."}, "in_the_perfect_crystal": [{"defect": "C on a site", "searched": {"PET-MAD": {"starts": 5, "forms": 1}, "r²SCAN": {"forms": 1}}, "forms": [{"form": "A", "C": {"neighbours_A": {"W": [2.12, 2.14, 2.14, 2.14, 2.14]}, "next_atom_beyond_those_A": 3.44, "Voronoi_volume_A3": 13.2, "from_the_nearest_W_site_A": 1.32, "Bader_charge_e": -1.48}, "over_the_lowest_form_eV": {"r²SCAN": 0.0}}], "lowest_form_over_the_lowest_state_of_C_here_eV": {"r²SCAN": 1.44, "PBEsol": 1.27, "RPBE": 1.24}}, {"defect": "C as an interstitial", "searched": {"PET-MAD": {"starts": 18, "forms": 1, "paths": 8}, "r²SCAN": {"forms": 1, "paths": 1}}, "forms": [{"form": "A", "C": {"neighbours_A": {"W": [1.93, 1.93, 2.2, 2.2, 2.2, 2.2]}, "next_atom_beyond_those_A": 3.55, "Voronoi_volume_A3": 9.3, "Bader_charge_e": -1.72}, "over_the_lowest_form_eV": {"r²SCAN": 0.0}}], "lowest_form_over_the_lowest_state_of_C_here_eV": {"r²SCAN": 0.0, "PBEsol": 0.0, "RPBE": 0.0}, "main_hops": [{"hop": 1, "between_forms": ["A", "A"], "atoms_that_move_A": [["C", 1.58]], "C_at_the_top": {"neighbours_A": {"W": [1.98, 1.98, 1.98, 1.99]}, "next_atom_beyond_those_A": 2.84, "Voronoi_volume_A3": 10.2, "Bader_charge_e": -1.51}, "top_over_its_two_ends_eV": {"r²SCAN": [1.61, 1.61]}, "top_over_the_lowest_form_eV": {"r²SCAN": 1.61}}], "lowest_route_in_any_direction": {"hops_in_a_repeat": 2, "repeat_A": 3.17, "highest_hop": 1, "migration_barrier_eV": {"r²SCAN": 1.61, "PBEsol": 1.56, "RPBE": 1.48}}}], "at_the_boundary": [{"defect": "C on a site", "searched": {"PET-MAD": {"starts": 33, "forms": 15}, "r²SCAN": {"forms": 3}}, "forms": [{"form": "A", "C": {"height_A": 2.23, "neighbours_A": {"W": [2.08, 2.16, 2.2, 2.21, 2.24, 2.24]}, "next_atom_beyond_those_A": 3.35, "Voronoi_volume_A3": 10.7, "from_the_nearest_W_site_A": 1.22, "Bader_charge_e": -1.7}, "host_atoms_well_off_their_sites": 1, "over_the_lowest_form_eV": {"r²SCAN": 0.0}}], "lowest_form_over_the_lowest_state_of_C_here_eV": {"r²SCAN": 1.27, "PBEsol": 1.22, "RPBE": 1.11}}, {"defect": "C as an interstitial", "searched": {"PET-MAD": {"starts": 122, "forms": 62, "paths": 791}, "r²SCAN": {"forms": 16, "paths": 17, "further_tops_looked_at": 47}}, "forms": [{"form": "A", "C": {"height_A": 0.48, "neighbours_A": {"W": [2.18, 2.18, 2.24, 2.26, 2.28, 2.43, 2.46]}, "next_atom_beyond_those_A": 3.39, "Voronoi_volume_A3": 10.8, "Bader_charge_e": -1.62}, "host_atoms_well_off_their_sites": 2, "over_the_lowest_form_eV": {"r²SCAN": 0.0}}, {"form": "B", "C": {"height_A": 0.54, "neighbours_A": {"W": [2.18, 2.18, 2.24, 2.26, 2.28, 2.44, 2.46]}, "next_atom_beyond_those_A": 3.39, "Voronoi_volume_A3": 10.9, "Bader_charge_e": -1.62}, "over_the_lowest_form_eV": {"r²SCAN": 0.04}}, {"form": "C", "C": {"height_A": 2.29, "neighbours_A": {"W": [2.12, 2.15, 2.18, 2.2, 2.2, 2.23]}, "next_atom_beyond_those_A": 3.36, "Voronoi_volume_A3": 10.6, "Bader_charge_e": -1.66}, "host_atoms_well_off_their_sites": 2, "over_the_lowest_form_eV": {"r²SCAN": 0.33}}, {"form": "D", "C": {"height_A": 0.45, "neighbours_A": {"W": [2.06, 2.07, 2.08, 2.11, 2.31]}, "next_atom_beyond_those_A": 2.87, "Voronoi_volume_A3": 12.2, "Bader_charge_e": -1.49}, "over_the_lowest_form_eV": {"r²SCAN": 0.71}}, {"form": "E", "C": {"height_A": 2.09, "neighbours_A": {"W": [2.02, 2.03, 2.06, 2.08, 2.27, 2.32]}, "next_atom_beyond_those_A": 3.4, "Voronoi_volume_A3": 9.8, "Bader_charge_e": -1.66}, "host_atoms_well_off_their_sites": 2, "over_the_lowest_form_eV": {"r²SCAN": 1.45}}, {"form": "F", "C": {"height_A": 0.52, "neighbours_A": {"W": [1.99, 2.01, 2.11, 2.13, 2.21, 2.23]}, "next_atom_beyond_those_A": 3.47, "Voronoi_volume_A3": 9.5, "Bader_charge_e": -1.69}, "over_the_lowest_form_eV": {"r²SCAN": 1.72}}, {"form": "G", "C": {"height_A": 2.04, "neighbours_A": {"W": [1.98, 1.98, 2.08, 2.09, 2.26, 2.33]}, "next_atom_beyond_those_A": 3.34, "Voronoi_volume_A3": 9.5, "Bader_charge_e": -1.68}, "over_the_lowest_form_eV": {"r²SCAN": 2.07}}, {"form": "H", "C": {"height_A": 2.95, "neighbours_A": {"W": [2.09, 2.09, 2.13, 2.13, 2.22, 2.29]}, "next_atom_beyond_those_A": 3.37, "Voronoi_volume_A3": 10.8, "Bader_charge_e": -1.65}, "host_atoms_well_off_their_sites": 3, "over_the_lowest_form_eV": {"r²SCAN": 2.15}}, {"form": "I", "C": {"height_A": 1.38, "neighbours_A": {"W": [2.1, 2.12, 2.23, 2.25, 2.25, 2.56]}, "next_atom_beyond_those_A": 3.46, "Voronoi_volume_A3": 13.1, "Bader_charge_e": -1.43}, "host_atoms_well_off_their_sites": 3, "over_the_lowest_form_eV": {"r²SCAN": 2.4}}, {"form": "J", "C": {"height_A": 2.69, "neighbours_A": {"W": [2.18, 2.21, 2.23, 2.26, 2.28]}, "next_atom_beyond_those_A": 2.59, "Voronoi_volume_A3": 12.6, "Bader_charge_e": -1.5}, "host_atoms_well_off_their_sites": 3, "over_the_lowest_form_eV": {"r²SCAN": 2.93}}], "lowest_form_over_the_lowest_state_of_C_here_eV": {"r²SCAN": 0.0, "PBEsol": 0.0, "RPBE": 0.0}, "main_hops": [{"hop": 1, "between_forms": ["A", "D"], "atoms_that_move_A": [["C", 1.77], ["W", 0.92], ["W", 0.89]], "C_at_the_top": {"height_A": 0.15, "neighbours_A": {"W": [2.06, 2.08, 2.2, 2.25, 2.27]}, "next_atom_beyond_those_A": 2.9, "Voronoi_volume_A3": 12.4, "Bader_charge_e": -1.42}, "top_over_its_two_ends_eV": {"r²SCAN": [0.83, 0.12]}, "top_over_the_lowest_form_eV": {"r²SCAN": 0.83}}, {"hop": 2, "between_forms": ["D", "D"], "atoms_that_move_A": [["C", 1.96]], "C_at_the_top": {"height_A": 0.85, "neighbours_A": {"W": [2.12, 2.13, 2.17, 2.25]}, "next_atom_beyond_those_A": 2.51, "Voronoi_volume_A3": 12.3, "Bader_charge_e": -1.42}, "top_over_its_two_ends_eV": {"r²SCAN": [0.19, 0.19]}, "top_over_the_lowest_form_eV": {"r²SCAN": 0.9}}, {"hop": 3, "between_forms": ["G", "F"], "atoms_that_move_A": [["C", 1.53]], "C_at_the_top": {"height_A": 1.43, "neighbours_A": {"W": [2.0, 2.08, 2.1, 2.2, 2.32, 2.55]}, "next_atom_beyond_those_A": 3.05, "Voronoi_volume_A3": 10.8, "Bader_charge_e": -1.47}, "top_over_its_two_ends_eV": {"r²SCAN": [0.93, 1.28]}, "top_over_the_lowest_form_eV": {"r²SCAN": 3.0}}, {"hop": 4, "between_forms": ["H", "E"], "atoms_that_move_A": [["C", 2.18], ["W", 1.23]], "C_at_the_top": {"height_A": 2.39, "neighbours_A": {"W": [2.04, 2.07, 2.17]}, "next_atom_beyond_those_A": 2.52, "Voronoi_volume_A3": 12.2, "Bader_charge_e": -1.34}, "top_over_its_two_ends_eV": {"r²SCAN": [1.0, 1.7]}, "top_over_the_lowest_form_eV": {"r²SCAN": 3.15}}, {"hop": 5, "between_forms": ["I", "J"], "atoms_that_move_A": [["C", 1.69]], "C_at_the_top": {"height_A": 2.19, "neighbours_A": {"W": [2.08, 2.1, 2.23, 2.34]}, "next_atom_beyond_those_A": 2.66, "Voronoi_volume_A3": 13.3, "Bader_charge_e": -1.38}, "top_over_its_two_ends_eV": {"r²SCAN": [0.92, 0.38]}, "top_over_the_lowest_form_eV": {"r²SCAN": 3.32}}, {"hop": 6, "between_forms": ["I", "C"], "atoms_that_move_A": [["W", 2.65], ["C", 2.14], ["W", 1.34]], "C_at_the_top": {"height_A": 1.72, "neighbours_A": {"W": [2.04, 2.06, 2.1, 2.17, 2.2]}, "next_atom_beyond_those_A": 3.19, "Voronoi_volume_A3": 12.2, "Bader_charge_e": -1.46}, "top_over_its_two_ends_eV": {"r²SCAN": [0.97, 3.05]}, "top_over_the_lowest_form_eV": {"r²SCAN": 3.37}}], "lowest_route_along_[1-10]": {"hops_in_a_repeat": 3, "repeat_A": {"[1-10]": 4.48, "[33-1]": 0.0}, "highest_hop": 2, "migration_barrier_eV": {"r²SCAN": 0.9, "PBEsol": 0.95, "RPBE": 0.85}}, "lowest_route_along_[33-1]": {"hops_in_a_repeat": 11, "repeat_A": {"[1-10]": 4.48, "[33-1]": 6.91}, "highest_hop": 6, "migration_barrier_eV": {"r²SCAN": 3.37, "PBEsol": 3.29, "RPBE": 3.04}}}], "result": {"in the perfect crystal": {"carried_in_r²SCAN_by": "C as an interstitial", "activation_energy_eV": {"r²SCAN": 1.61, "PBEsol": 1.56, "RPBE": 1.48}}, "along [1-10]": {"carried_in_r²SCAN_by": "C as an interstitial", "activation_energy_eV": {"r²SCAN": 0.9, "PBEsol": 0.95, "RPBE": 0.85}}, "along [33-1]": {"carried_in_r²SCAN_by": "C as an interstitial", "activation_energy_eV": {"r²SCAN": 3.37, "PBEsol": 3.29, "RPBE": 3.04}}, "segregation_energy_eV_negative_if_bound": {"r²SCAN": -2.89, "PBEsol": -2.86, "RPBE": -2.57}, "easiest_top_over_the_lowest_state_in_the_perfect_crystal_eV": {"r²SCAN": -1.99, "PBEsol": -1.91, "RPBE": -1.72}, "easiest_direction_less_the_perfect_crystal_eV": {"r²SCAN": -0.71, "PBEsol": -0.61, "RPBE": -0.63}, "agreement": "The methods agree on the sign. In r²SCAN, PBEsol and RPBE the activation energy is lower along the boundary. They span 0.10 eV, or 14% of the largest.", "with_the_segregation_energy_counted": {"about": "That difference plus the segregation energy is the change in the activation energy of the flux of C, while it's dilute and in equilibrium with the perfect crystal. A strongly bound one soon fills its sites, and then gains less.", "easiest_direction_less_the_perfect_crystal_eV": {"r²SCAN": -3.6, "PBEsol": -3.47, "RPBE": -3.19}, "agreement": "The methods agree on the sign. In r²SCAN, PBEsol and RPBE that flux has a lower activation energy along the boundary. They span 0.41 eV, or 11% of the largest."}, "log10_rates": {"about": "The common logarithm of (kT/h) exp(−E/kT), per second, with that activation energy as E. The prefactor is assumed, and entropies and correlation are left out, so it may be off by a few powers of ten.", "at_100_C": {"easiest direction": {"r²SCAN": 0.7, "PBEsol": 0.1, "RPBE": 1.4, "spread": 1.3}, "perfect crystal": {"r²SCAN": -8.9, "PBEsol": -8.2, "RPBE": -7.1, "spread": 1.8}}, "at_400_C": {"easiest direction": {"r²SCAN": 6.4, "PBEsol": 6.0, "RPBE": 6.8, "spread": 0.8}, "perfect crystal": {"r²SCAN": 1.1, "PBEsol": 1.5, "RPBE": 2.1, "spread": 1.0}}}}, "structures": {"of": "C as an interstitial, at the boundary, relaxed in r²SCAN", "cell_A": [[4.4816, 6.9066, 0.0], [-4.4816, 6.9066, 0.0], [0.0, 0.0, 26.3751]], "boundary_at_z_A": 13.19, "symbols": "W W W W W W W W W W W W W W W W W W W W W W W W W W W W W W W W W W W W W W W W W W W W W W W W W W W W W W W W W W W W W W W W W W W W W W W W W W W W W W W W W W W W W W W W W W W W W W W W W W W W C", "lowest_form_A": [[3.36, 4.74, 0.91], [1.12, 0.14, 1.13], [3.36, 2.19, 1.66], [3.36, 4.65, 24.53], [1.12, 2.42, 25.36], [3.36, 0.31, 25.9], [1.12, 5.02, 25.92], [3.36, 11.64, 0.91], [1.12, 7.05, 1.13], [3.36, 9.09, 1.66], [3.36, 11.56, 24.53], [1.12, 9.33, 25.36], [3.36, 7.21, 25.9], [1.12, 11.92, 25.92], [1.12, 4.36, 2.31], [3.36, 6.61, 2.75], [1.12, 1.85, 3.23], [3.36, 4.01, 3.82], [1.12, 6.22, 4.28], [3.36, 1.49, 4.81], [1.12, 3.67, 5.32], [3.36, 5.85, 5.84], [1.12, 1.13, 6.34], [3.36, 3.3, 6.87], [1.12, 5.48, 7.37], [3.36, 0.75, 7.9], [1.12, 2.95, 8.38], [3.36, 5.11, 8.94], [1.12, 0.36, 9.43], [3.36, 2.61, 9.9], [1.12, 4.79, 10.51], [3.37, 6.8, 10.99], [1.12, 2.28, 11.34], [3.28, 4.38, 13.01], [1.12, 6.56, 12.65], [3.41, 1.78, 12.66], [1.12, 2.21, 14.03], [3.36, 6.83, 14.4], [1.12, 4.75, 14.9], [3.36, 2.56, 15.49], [1.12, 0.33, 15.93], [3.37, 5.08, 16.42], [1.12, 2.9, 16.99], [3.36, 0.71, 17.49], [1.12, 5.43, 17.99], [3.36, 3.25, 18.51], [1.12, 1.06, 19.02], [3.36, 5.79, 19.54], [1.12, 3.6, 20.04], [3.36, 1.42, 20.58], [1.12, 6.15, 21.07], [3.36, 3.95, 21.57], [1.12, 1.78, 22.13], [3.36, 6.52, 22.62], [1.12, 4.3, 23.06], [3.36, 2.13, 23.72], [1.12, 0.01, 24.16], [1.12, 11.27, 2.3], [3.36, 13.52, 2.75], [1.12, 8.76, 3.23], [3.36, 10.92, 3.82], [1.12, 13.13, 4.28], [3.36, 8.39, 4.81], [1.12, 10.58, 5.32], [3.36, 12.75, 5.84], [1.12, 8.03, 6.34], [3.36, 10.21, 6.87], [1.12, 12.4, 7.37], [3.36, 7.66, 7.9], [1.12, 9.86, 8.37], [3.36, 12.02, 8.94], [1.12, 7.28, 9.42], [3.37, 9.52, 9.9], [1.12, 11.68, 10.52], [3.35, 13.71, 10.99], [1.12, 9.15, 11.29], [3.45, 11.28, 13.01], [1.12, 13.5, 12.66], [3.32, 8.69, 12.66], [1.12, 9.12, 14.05], [3.36, 13.73, 14.4], [1.12, 11.65, 14.82], [3.36, 9.47, 15.48], [1.12, 7.25, 15.94], [3.35, 11.98, 16.42], [1.12, 9.82, 16.99], [3.36, 7.61, 17.49], [1.12, 12.34, 17.98], [3.36, 10.16, 18.51], [1.12, 7.97, 19.02], [3.36, 12.7, 19.54], [1.12, 10.51, 20.05], [3.36, 8.33, 20.58], [1.12, 13.05, 21.07], [3.36, 10.86, 21.57], [1.12, 8.68, 22.13], [3.36, 13.42, 22.62], [1.12, 11.2, 23.07], [3.36, 9.04, 23.72], [1.12, 6.91, 24.16], [1.12, 4.29, 12.71]], "top_of_the_easiest_route_A": [[3.36, 4.74, 0.91], [1.12, 0.14, 1.13], [3.36, 2.19, 1.66], [3.36, 4.65, 24.53], [1.12, 2.42, 25.36], [3.36, 0.31, 25.9], [1.12, 5.02, 25.92], [3.36, 11.64, 0.91], [1.12, 7.05, 1.13], [3.36, 9.09, 1.66], [3.36, 11.56, 24.53], [1.12, 9.33, 25.36], [3.36, 7.21, 25.9], [1.12, 11.92, 25.92], [1.12, 4.38, 2.31], [3.36, 6.63, 2.74], [1.12, 1.88, 3.23], [3.36, 4.05, 3.82], [1.12, 6.26, 4.28], [3.36, 1.54, 4.8], [1.12, 3.72, 5.32], [3.36, 5.91, 5.83], [1.12, 1.19, 6.33], [3.36, 3.38, 6.86], [1.12, 5.56, 7.38], [3.36, 0.84, 7.88], [1.12, 3.04, 8.38], [3.36, 5.22, 8.92], [1.12, 0.49, 9.43], [3.35, 2.7, 9.88], [1.11, 4.88, 10.51], [3.36, 7.03, 10.96], [1.12, 2.36, 11.36], [3.38, 4.58, 12.09], [1.11, 6.69, 12.66], [3.34, 2.0, 12.77], [1.07, 2.06, 14.14], [3.35, 6.75, 14.27], [1.14, 4.65, 14.82], [3.35, 2.4, 15.58], [1.12, 0.21, 15.96], [3.36, 4.98, 16.4], [1.12, 2.82, 17.03], [3.36, 0.58, 17.51], [1.13, 5.34, 18.0], [3.36, 3.17, 18.53], [1.12, 0.99, 19.04], [3.36, 5.72, 19.53], [1.12, 3.54, 20.06], [3.36, 1.37, 20.59], [1.12, 6.1, 21.08], [3.36, 3.9, 21.57], [1.12, 1.74, 22.13], [3.36, 6.49, 22.62], [1.12, 4.27, 23.08], [3.36, 2.11, 23.73], [1.12, -0.01, 24.17], [1.12, 11.29, 2.31], [3.36, 13.54, 2.74], [1.12, 8.79, 3.23], [3.36, 10.96, 3.82], [1.12, 13.17, 4.28], [3.36, 8.44, 4.8], [1.12, 10.63, 5.32], [3.36, 12.82, 5.83], [1.12, 8.1, 6.33], [3.36, 10.28, 6.85], [1.12, 12.47, 7.38], [3.36, 7.75, 7.88], [1.12, 9.95, 8.37], [3.36, 12.13, 8.92], [1.12, 7.39, 9.43], [3.35, 9.61, 9.88], [1.12, 11.78, 10.5], [3.35, 13.9, 10.98], [1.11, 9.24, 11.34], [3.35, 11.48, 12.12], [1.13, 13.61, 12.65], [3.34, 8.9, 12.75], [1.12, 8.99, 14.14], [3.36, 13.62, 14.28], [1.12, 11.57, 14.83], [3.35, 9.37, 15.54], [1.12, 7.11, 15.94], [3.38, 11.88, 16.42], [1.13, 9.72, 17.04], [3.36, 7.51, 17.48], [1.12, 12.25, 17.99], [3.36, 10.08, 18.54], [1.12, 7.89, 19.04], [3.36, 12.63, 19.54], [1.12, 10.45, 20.06], [3.36, 8.27, 20.58], [1.12, 13.0, 21.08], [3.36, 10.81, 21.58], [1.12, 8.64, 22.13], [3.36, 13.39, 22.63], [1.12, 11.17, 23.08], [3.36, 9.02, 23.72], [1.12, 6.9, 24.17], [3.78, 3.81, 14.04]]}, "run_times": ["search for forms and paths on the learned potential PET-MAD, 18 runs (100 to 129 atoms): 2 to 1,182 s each on 8 vCPUs (AMD EPYC, Intel Xeon).", "search for forms and paths on the learned potential PET-MAD (101 atoms): 2,244 s on 16 vCPUs (Intel Xeon).", "force constants on the learned potential PET-MAD, from which DFT's optimiser starts, 15 runs (100 to 101 atoms): 29 to 144 s each on 8 vCPUs (AMD EPYC, Intel Xeon).", "r²SCAN relaxations of forms, paths and saddles in the DFT code, 20 runs (100 to 101 atoms): 11 to 154 s each on one H100.", "r²SCAN single point, with a search for lower electronic states, in the DFT code, 18 runs (100 to 101 atoms): 878 to 1,274 s each on 8 vCPUs (AMD EPYC 9755).", "PBEsol stresses of the perfect crystal, for its lattice, in the DFT code (1 atoms): 4 s on 16 vCPUs (AMD EPYC).", "PBEsol single point, with a search for lower electronic states, in the DFT code, 7 runs (100 to 101 atoms): 504 to 708 s each on 8 vCPUs (AMD EPYC 9755).", "RPBE stresses of the perfect crystal, for its lattice, in the DFT code (1 atoms): 5 s on 16 vCPUs (AMD EPYC).", "RPBE single point, with a search for lower electronic states, in the DFT code, 7 runs (100 to 101 atoms): 620 to 831 s each on 8 vCPUs (AMD EPYC 9755).", "r²SCAN relaxations of forms, paths and saddles in the DFT code, 3 runs (128 to 129 atoms): 178 to 253 s each on 8 vCPUs (AMD EPYC).", "r²SCAN single point, with a search for lower electronic states, in the DFT code, 2 runs (128 atoms): 259 to 277 s each on 16 vCPUs (AMD EPYC).", "PBEsol single point, with a search for lower electronic states, in the DFT code, 3 runs (128 to 129 atoms): 14 to 18 s each on one H200.", "RPBE single point, with a search for lower electronic states, in the DFT code, 3 runs (128 to 129 atoms): 14 to 17 s each on one H200.", "r²SCAN single point, with a search for lower electronic states, in the DFT code (129 atoms): 34 s on one H200.", "r²SCAN single point, with a search for lower electronic states, in the DFT code (129 atoms): 33 s on one H100.", "PBEsol single point, with a search for lower electronic states, in the DFT code (128 atoms): 101 s on 16 vCPUs (AMD EPYC).", "RPBE single point, with a search for lower electronic states, in the DFT code (128 atoms): 89 s on 16 vCPUs (AMD EPYC)."]}